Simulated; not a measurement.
{"film": "amorphous Ga–Zn oxide (Ga:Zn = 5:1)", "defect": "one added O", "series": "Added O atoms in amorphous Ga–Zn oxide (Ga:Zn = 5:1), from site to site", "method": "Plane-wave PAW DFT in our DFT code, at the one k-point (¼, ¼, ¼) and at the film's own fixed lattice. r²SCAN found the structures, with the middle of a smooth cutoff at 330 eV in the searches and then at 540 eV. HSE06, DD-PBE0 and HISS are single points at those structures, at 510 eV. DD-PBE0 has 1/ε∞ = 0.309 of exact exchange, by the film's calculated ε∞, and HISS is a double range-separated hybrid. An even number of electrons was relaxed without spin, and then tested for a lower magnetic state in r²SCAN, but in the hybrids only at a peroxide's saddles with a narrow gap. \"HSE06, relaxed\" is no single point, but has each structure converged again in HSE06. At each charge DFT relaxed starting structures about the site. Where a first round of those gave a form of the wanted sort, with an even number of electrons, a learned potential proposed more. The lowest form of that sort was taken, which needn't be the lowest in the cell. Where hops were searched, it then settled, step by step, into any lower minimum that it reaches with its charge kept, either over less than 0.2 eV or, if that minimum is no hop away, by a way no higher than its lowest hop. The film wasn't annealed about it. At −2 the added O is an oxide ion like the rest, and is taken to be the one that is left over when all O are matched to the perfect film's sites by the least movement. At 0 two O are bonded, as a peroxide. The first starts lay within about 3.5 Å of the chosen O, and were followed wherever they relaxed to. The charge −1, which has one hole within 4.2 Å of the added O, was searched from their forms. A single hole counts as trapped if two atoms have at least 0.45 of its spin in r²SCAN, by Hirshfeld's moments. r²SCAN tends to spread a hole, and to distort the film too little about it. It may find none where a hybrid would, and the hybrids' single points may bind one too weakly. That, or a missed form, would make the correlation energy U too low. So a hole was also relaxed in HSE06 directly, with the metals pushed back from one O near the defect, and the spin set there. It began from r²SCAN's lowest minimum, or from the form with no hole, and r²SCAN's starts may include its result. In \"HSE06, relaxed\", levels and comparisons between sites take the lower of the two forms, unless that hole went over 4.2 Å away. Where it's over 0.1 eV the lower, those comparisons leave out the other methods' values that involve this charge, as a film's means always do. They leave out those values in every method where HSE06's hole didn't stay at the defect, and r²SCAN's lies over 0.2 eV above one that spread or went elsewhere. A formation energy has the Fermi level at the same method's conduction edge, counts O from ½O₂ at rest, and has Kumagai and Oba's correction for a charge's images. A level (q/q′) is the Fermi level at which those charges' lowest forms tie. Unless they say otherwise, levels are counted from the same method's conduction edge in the perfect cell, with its atoms at rest, so a positive one is in the band. The valence edge is that cell's highest filled level, and a level under it means that the holes would rather be in the band. Two charges' forms may lie at different places, and what is calculated from both then includes the energy of that move. The edges are from a 2×2×2 mesh through Γ. Electrons that spread over more than a quarter of the atoms are the band's, and give no value. Atoms' charges and spins, lengths and harmonic wavenumbers are r²SCAN's, the last with all but the defect's own atoms held. A free energy adds the ideal gases, those atoms' modes and an O₂'s spin states, less the chosen O's three modes for each O of the film that those atoms include or replace, and no other change in the film's vibrations or edges. To see whether the glass itself had relaxed, each of r²SCAN's forms was undone and relaxed, which can miss a gain. A form one hop away wasn't, and may include one. It's the end of a hop that was recorded, and others may end lower. In, Ga and Zn count as bonded to O, F or N within 2.65, 2.35 and 2.5 Å, and to Cl within 0.35 more. Two anions are bonded within 2.1 Å, or 2.3 with Cl. A metal's count of O leaves out an added O₂. Its bond to O is broken or made if it passes that length by 0.15 Å on both sides. Coordinates are in Å from the middle of the defect's anions, or from the O that has most of a lone hole, as are a form's distances to the chosen site and to other forms. The film's change leaves out any atom that is added or taken out, with its bonds.", "film's_making": "The film is modelled by 8 cubic, periodic and stoichiometric cells of 174 atoms, with no surface and no hydrogen of their own. A learned potential cooled each from a melt, at 10 K/ps from 1,900 to 700 K, at no pressure. r²SCAN relaxed the cells to zero pressure, though a cube keeps a shear stress of about 1 GPa, and aged them: it put a vacancy (neutral, and +2) or a proton at each O, or a hydride beside each metal atom, relaxed, undid that and relaxed again, and kept any form that was over 0.04 eV lower with no O–O or metal–metal bond. A wider search can still find lower ones. A sputtered or ALD film isn't made so, and its structure may differ.", "known_errors": "At 30 sites of ten such defects in three compositions, r²SCAN's search was repeated with up to twice the starts and other random shakes. Of their 55 forms, 51 kept their energy within 0.05 eV. The other four differed by 0.3 to 0.5 eV (20 to 35% of r²SCAN's mean gap), two each way, so a search can miss a lower form. In cells four times as large, relaxed again in r²SCAN at the lower cutoff and with no new search, 55 formation energies moved by 0.13 eV, and 39 levels by 0.12 (root mean squares; both about 9% of that gap). Those of charged added O, of two holes and of two trapped electrons moved by up to 0.5. At the same structures, 16 r²SCAN levels differed in VASP by 0.04 eV, and 47 formation energies by 0.08 (root mean squares; 3 and 6% of that gap). From each method's conduction edge, 27 two-electron levels of added O, and of N, F or Cl in an O's place, lay on average 0.60 eV higher in r²SCAN than in the RPA with G₀W₀'s edge, and 0.42 higher in HSE06 (20 and 14% of G₀W₀'s gap). DD-PBE0's and HISS's differed from the RPA's by 2 and 4% of it (root mean squares).", "lab_check": "No energy or level of this defect in an amorphous film was compared with a measurement, so those and their trends with composition are unchecked. We found no sound measured energy of a peroxide of In, Ga or Zn. In crystals, the enthalpies of making Li₂O₂, SrO₂ and BaO₂ from their metals' oxides and O₂ were compared with measured ones, at 298 K and with r²SCAN's harmonic modes. HSE06's were too high by 0.29 eV for each added O (a root mean square; 49% of their size), which misses our bar of 0.2 eV, DD-PBE0's by 49%, HISS's by 41% and r²SCAN's by 27%. HSE06's changes between metals were off by 17% of the measured changes, within our bar of 50%. HSE06's gap of amorphous InGaZnO₄ is 21% under measured ones, and DD-PBE0's and HISS's are 8 to 9% over.", "cell": {"atoms": "Ga60 Zn12 O102", "side_Å": 12.77, "film's_density_g/cm³": 5.2}, "site": "cell 1, site 151, an O that was chosen at random, apart from its cell's others", "cell's_gap_eV": {"r²SCAN": 2.16, "HSE06": 3.38, "DD-PBE0": 4.69, "HISS": 4.34, "HSE06, relaxed": 3.43}, "calculated_static_permittivity_in_the_correction": 11.0, "charges": [{"charge": "0", "starting_structures": "48", "it_is": "a peroxide ion", "bonds": ["O–O at 1.486 Å"], "its_anions": [{"atom": "O", "its_metals_(and_how_many_O_each_has)": "Ga at 1.84 Å (5 O)", "Bader_charge_e": -0.63}, {"atom": "O", "its_metals_(and_how_many_O_each_has)": "Ga at 1.87 Å (4 O), Ga at 1.93 Å (5 O)", "Bader_charge_e": -0.76}], "from_the_chosen_site_Å": 3.04, "film's_change": {"furthest_move": "O by 0.53 Å", "move_over_0.5_Å": "1 O"}, "atoms_within_3.5_Å_xyz": "O -0.39 0.50 0.39; O 0.39 -0.50 -0.39; Ga 0.31 1.96 -0.47; Ga -0.76 -0.76 -1.92; Ga 1.04 -1.75 0.83; O 0.16 1.09 -2.30; O -2.27 -1.31 -0.83; O 1.02 -0.93 2.45; O 2.16 1.91 -0.90; O -0.35 -2.95 0.63; O 2.70 -2.03 0.16; O 0.04 -2.40 -2.49; O -0.89 3.32 -0.52", "its_own_atoms'_wavenumbers_cm⁻¹": [901, 654, 574, 363, 228, 198], "formation_energy_eV": {"r²SCAN": 1.2, "HSE06": 1.36, "DD-PBE0": 1.35, "HISS": 1.3, "HSE06, relaxed": 1.35}, "to_add_for_a_free_energy_eV": {"against": "0.2 bar of O₂"}}, {"charge": "−1", "starting_structures": "8, of which 6 trapped their charge on other atoms", "its_anions": [{"atom": "O", "its_metals_(and_how_many_O_each_has)": "Ga at 1.89 Å (4 O), Ga at 2.30 Å (5 O)", "Bader_charge_e": -0.9, "spin": 0.67}], "atoms_with_at_least_0.1_of_the_hole's_spin": [{"atom": "O", "its_metals_(and_how_many_O_each_has)": "Ga at 1.89 Å (4 O), Ga at 2.30 Å (5 O)", "Bader_charge_e": -0.9, "spin": 0.67, "is_the_defect's_own_atom": true}, {"atom": "O", "its_metals_(and_how_many_O_each_has)": "Ga at 1.85 Å (5 O), Ga at 1.91 Å (5 O), Ga at 2.02 Å (5 O)", "Bader_charge_e": -1.22, "spin": 0.19, "from_the_first_Å": 2.34, "is_the_defect's_own_atom": false}], "from_the_chosen_site_Å": 4.44, "film's_change": {"furthest_move": "Ga by 0.88 Å", "move_over_0.5_Å": "1 Ga, 4 O and 1 Zn", "bonds_broken": "3 Ga–O and 1 Zn–O", "bonds_made": "1 Zn–O"}, "atoms_within_3.5_Å_xyz": "O 0.00 0.00 0.00; Ga -1.20 -1.21 0.82; Ga -0.13 2.30 -0.09; O -0.92 1.49 -1.55; Ga 2.34 0.48 0.37; Ga 1.29 -1.87 -0.85; O -0.22 -2.60 0.12; O 2.17 -1.33 0.79; O 1.55 2.10 0.61; O 2.39 -0.14 -1.43; O -1.53 2.12 1.12; O -1.22 -0.53 2.53; O 0.63 -1.34 -2.56; Ga -1.07 1.29 2.74; O -2.28 -1.25 -2.07; O -2.98 -1.45 0.53; Ga -2.53 0.55 -2.34", "formation_energy_eV": {"r²SCAN": -0.03, "HSE06": 0.09, "DD-PBE0": -0.49, "HISS": -0.49, "HSE06, relaxed": 0.05}, "of_which_the_images'_correction_in_r²SCAN_eV": 0.13, "the_hole_as_it_relaxed_in_HSE06_directly,_with_that_method's_lengths_and_spins": {"its_anions": [{"atom": "O", "its_metals_(and_how_many_O_each_has)": "Ga at 1.91 Å (4 O), Ga at 2.29 Å (5 O)", "spin": 0.81}], "atoms_with_at_least_0.1_of_the_hole's_spin": [{"atom": "O", "its_metals_(and_how_many_O_each_has)": "Ga at 1.91 Å (4 O), Ga at 2.29 Å (5 O)", "spin": 0.81, "is_the_defect's_own_atom": true}], "from_the_chosen_site_Å": 4.52, "from_the_other_charges'_forms_Å": {"0": 2.7, "−2": 0.4}, "film's_change": {"furthest_move": "Ga by 0.75 Å", "move_over_0.5_Å": "1 Ga and 2 O", "bonds_broken": "3 Ga–O"}, "formation_energy_eV": {"HSE06, relaxed": 0.05}}}, {"charge": "−2", "starting_structures": "39", "it_is": "an oxide ion", "its_anions": [{"atom": "O", "its_metals_(and_how_many_O_each_has)": "Ga at 1.84 Å (4 O), Ga at 1.98 Å (5 O), Ga at 2.02 Å (5 O)", "Bader_charge_e": -1.35}], "from_the_chosen_site_Å": 4.24, "film's_change": {"furthest_move": "Ga by 0.99 Å", "move_over_0.5_Å": "1 Ga and 3 O", "bonds_broken": "3 Ga–O"}, "atoms_within_3.5_Å_xyz": "O 0.00 0.00 0.00; Ga -1.24 -1.25 0.54; Ga 1.96 0.25 0.08; Ga -0.32 1.96 -0.41; O 1.45 2.05 0.25; O -1.17 1.40 -1.95; Ga 1.19 -2.12 -1.17; O 2.16 -1.61 0.37; O -0.36 -2.72 -0.18; O -1.76 1.96 0.79; O -1.48 -0.67 2.29; O 2.19 -0.27 -1.74; Ga -1.28 1.15 2.40; O 0.47 -1.53 -2.83; O 0.37 1.52 2.92; O -3.03 -1.47 0.16", "its_own_atoms'_wavenumbers_cm⁻¹": [663, 455, 278], "formation_energy_eV": {"r²SCAN": -1.65, "HSE06": -1.93, "DD-PBE0": -3.06, "HISS": -2.95, "HSE06, relaxed": -2.01}, "of_which_the_images'_correction_in_r²SCAN_eV": 0.51, "to_add_for_a_free_energy_eV": {"against": "0.2 bar of O₂", "100 °C": 0.39}}], "between_the_charges'_forms_in_r²SCAN_Å": {"0 and −1": 2.7, "0 and −2": 2.5, "−1 and −2": 0.4}, "levels_from_the_conduction_edge_eV": {"(0/−2)": {"r²SCAN": -1.42, "HSE06": -1.65, "DD-PBE0": -2.21, "HISS": -2.13, "HSE06, relaxed": -1.68}, "(0/−1)": {"r²SCAN": -1.23, "HSE06": -1.27, "DD-PBE0": -1.84, "HISS": -1.79, "HSE06, relaxed": -1.3}, "(−1/−2)": {"r²SCAN": -1.62, "HSE06": -2.02, "DD-PBE0": -2.57, "HISS": -2.46, "HSE06, relaxed": -2.06}}, "those_levels_over_the_valence_edge_eV": {"(0/−2)": {"r²SCAN": 0.74, "HSE06": 1.74, "DD-PBE0": 2.48, "HISS": 2.22, "HSE06, relaxed": 1.75}, "(0/−1)": {"r²SCAN": 0.93, "HSE06": 2.11, "DD-PBE0": 2.85, "HISS": 2.55, "HSE06, relaxed": 2.13}, "(−1/−2)": {"r²SCAN": 0.55, "HSE06": 1.36, "DD-PBE0": 2.12, "HISS": 1.88, "HSE06, relaxed": 1.37}}, "correlation_energy_U,_the_second_electron's_level_less_the_first's_eV": {"r²SCAN": -0.39, "HSE06": -0.75, "DD-PBE0": -0.74, "HISS": -0.67, "HSE06, relaxed": -0.75}, "stablest_of_these_charges_at_the_conduction_edge,_before_any_hop": {"r²SCAN": "−2", "HSE06": "−2", "DD-PBE0": "−2", "HISS": "−2", "HSE06, relaxed": "−2"}, "those_methods_agree_on_it": true, "notes": ["At charge −1, r²SCAN's search also reached a form that is 0.23 eV lower, but isn't counted, as it traps its charge on other atoms."], "note_on_the_runs": "A run of rough relaxations has up to four, with the time of all and the steps of the longest.", "run_times": ["rough r²SCAN relaxations of a search, in our DFT code, 37 runs (174 to 175 atoms): 63 to 1,147 s each on 4 vCPUs (AMD EPYC, Intel Xeon).", "relaxations with a learned potential, and not DFT, 2 runs (175 atoms): 6 s each on one shared H100.", "r²SCAN relaxation and single point, in our DFT code, 4 runs (174 to 175 atoms): 189 to 397 s each on 8 vCPUs (AMD EPYC, Intel Xeon).", "single points in HSE06, DD-PBE0, HISS, with the search for lower states, in our DFT code, 4 runs (174 to 175 atoms): 37 to 120 s each on one H100.", "HSE06 relaxation and single point, in our DFT code, 5 runs (174 to 175 atoms): 22 to 58 s each on one H100.", "r²SCAN force constants by finite differences, in our DFT code, 3 runs (174 to 175 atoms): 147 to 773 s each on 8 vCPUs (AMD EPYC, Intel Xeon).", "the molecule O₂ in each method, in our DFT code (2 atoms): 44 s on one H200.", "single points in r²SCAN, HSE06, DD-PBE0, HISS, with the search for lower states, in our DFT code (174 atoms): 123 s on one H100.", "single points in HSE06, with the search for lower states, in our DFT code (174 atoms): 44 s on one H100."]}